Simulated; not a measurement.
{"formula": "CoPd6Cu5", "space_group": "Immm", "property": "orbital make-up of the electronic states", "method": {"name": "r²SCAN, with Löwdin's projections of the states", "program": "our DFT code", "known_error": "In our tests on 61 crystals, our DFT code and VASP agreed within 0.05 eV on a centre and 1 point on a share nine times in ten, but another choice of orbitals often changes a share by 10 to 60% of itself, and typically moves a centre by 0.1 eV, or by 0.3 for an early metal's d and 0.7 for a metal's p."}, "notes": ["Our DFT code projects the states on free atoms' orbitals, made orthogonal by Löwdin's method, and our own script averages over energy, so counts and shares are approximate.", "A shell's centre is the mean energy of the middle 80% of its filled states, over all its element's atoms, and its marks are the means around their 10% and 90% points. Its count includes its share of the bonds, so a formally empty shell has one too.", "Energies are from the Fermi level, and states are counted down to −12 eV. A shell may have gaps between its marks, so its centre is a mean and needn't be a level. Weight in a distant band can pull a mark far out, and the centre too.", "Densities of states are of both spins, and are converged to about 5%, except beside narrow peaks and in dips. Those at the Fermi level are averaged over about 0.1 eV, so beside a steep edge they take in its tail.", "The rest of the states lies in shells that aren't named, such as most elements' outer s, or in no orbital, as between the atoms. Most metals' empty p shells aren't projected on, so their neighbours' counts and shares take in part of that weight.", "The remaining notes are on the crystal's structure and ground state.", "r²SCAN can give a metal moments that are too large, or that the real one lacks, and can choose the wrong order."], "structure": {"cell": {"a": 4.222, "b": 5.965, "c": 12.651}, "sites": [["Co", "2a", 0, 0, 0], ["Pd", "4h", 0, 0.2496, 0.5], ["Pd", "8l", 0, 0.2496, 0.1661], ["Cu", "2d", 0.5, 0, 0.5], ["Cu", "4i", 0, 0, 0.3328], ["Cu", "4j", 0.5, 0, 0.1674]], "relaxed_in": "r²SCAN", "starting_structure": "a calculated one from the Alexandria database"}, "values": {"filled_shells": {"Co 3d": {"electrons_per_atom": 7.5, "centre_eV": -2.95, "lower_mark_eV": -4.9, "upper_mark_eV": -0.6}, "Pd 4d": {"electrons_per_atom": 9.5, "centre_eV": -2.64, "lower_mark_eV": -4.6, "upper_mark_eV": -0.7}, "Cu 3d": {"electrons_per_atom": 9.8, "centre_eV": -2.03, "lower_mark_eV": -3.8, "upper_mark_eV": -0.8}}, "states_at_the_fermi_level_per_eV_per_atom": 0.52, "mean_states_per_eV_per_atom_in_ranges_from_the_fermi_level": {"−1.5 to 0 eV": 2.21, "−0.3 to 0 eV": 0.75, "0 to 0.3 eV": 0.38, "0 to 1.5 eV": 0.35}, "shares_at_the_fermi_level_percent": {"Pd 4d": 38, "Co 3d": 24, "Cu 3d": 21, "the rest": 17}, "states_at_the_fermi_level_per_eV_per_atom_of_its_element": {"Co 3d": 1.48, "Pd 4d": 0.4, "Cu 3d": 0.26}}, "ground_state": {"method": "r²SCAN", "program": "our DFT code", "energy_above_hull_meV_per_atom": 0, "magnetic_order": "ferromagnetic"}, "notes_on_the_results": {"notes": ["Within 1.5 eV of the Fermi level the density of states, per eV and atom and averaged over about 0.1 eV, is highest (4.21) at −1.35 eV. It stays above half of that from −1.73 to −1.02 eV, which reaches beyond those 1.5 eV. Within 1.5 eV of the Fermi level it is lowest (0.18) at +0.80 eV."]}, "run_times": {"this_property": ["Our DFT code, r²SCAN single point with density of states (12 atoms, 9×9×9 k-mesh, 16×16×16 k-mesh for the density of states, spin-polarised): 5.5 min on 16 vCPUs (Intel Xeon)."]}}